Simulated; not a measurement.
{"series": "surface segregation, as the face changes (dopant: Al; crystal: Ge; cover: Cl)", "what_changes": "the face", "about": "These values are gathered from the members' own records, and the series may have further members that aren't given here. A pair of members is compared in the methods that have both. The methods disagree on it if two put it in opposite orders, each by more than any stated margin, and it's otherwise too close to tell if one is within that margin. Signs are counted likewise. A percentage is null where the mean size is within the margin. Agreement between methods doesn't show that they're right.", "quantities": [{"quantity": "the segregation energy from a deep layer to the lowest site in the outermost layer of the atoms that it replaces, with any cover left in place, in eV", "methods_and_checks": ["Plane-wave PAW DFT on slabs in the DFT code, with no zero-point terms. The structures were relaxed with r²SCAN+rVV10, and any other method is a single point on those. This sort of step missed our check against measurements. Against 6 measured segregation enthalpies on Si(001) and Ge(001), r²SCAN+rVV10 was off by 0.29 eV on average (53% of their mean size), and too low in 4. On the same structures the error was 0.30 eV (53%) in HSE06-D3(BJ), 0.26 eV (47%) in rev-vdW-DF2, 0.28 eV (51%) in RPBE. Of 9 differences over 0.3 eV between those cases, r²SCAN+rVV10 had the right sign in 8, and was off by 0.39 eV (72%) on average. The references are all one laboratory's, from growth that may not have reached equilibrium, and no compound was checked. RPBE has no dispersion term, so can put a state that dispersion binds, as it does a large adsorbed molecule, far too high. The methods' agreement is therefore also counted without it. "], "members": [{"member": "(001)-2×1, in a cell of four dimers", "r²SCAN+rVV10": -0.85, "HSE06-D3(BJ)": -0.82, "rev-vdW-DF2": -0.8, "RPBE": -0.78}, {"member": "(110)", "note": "Its own record lists a doubt. The program warned of one of its states in HSE06-D3(BJ).", "r²SCAN+rVV10": -0.78, "HSE06-D3(BJ)": -0.6, "rev-vdW-DF2": -0.92, "RPBE": -0.8}], "agreement": {"margin": 0.03, "all methods but RPBE": {"on_each_member's_sign": {"agree": 2, "disagree": 0}, "on_each_pair's_order": {"agree": 0, "disagree": 1}}, "all methods": {"on_each_member's_sign": {"agree": 2, "disagree": 0}, "on_each_pair's_order": {"agree": 0, "disagree": 1}}, "HSE06-D3(BJ) against r²SCAN+rVV10": {"on_each_member's_sign": {"agree": 2, "disagree": 0}, "on_each_pair's_order": {"agree": 1, "disagree": 0}, "mean_difference": 0.105, "mean_absolute_difference_as_percent_of_the_mean_size": 12.9, "mean_absolute_difference_in_changes_between_members_as_percent_of_their_mean_size": 214.3}, "rev-vdW-DF2 against r²SCAN+rVV10": {"on_each_member's_sign": {"agree": 2, "disagree": 0}, "on_each_pair's_order": {"agree": 0, "disagree": 1}, "mean_difference": -0.045, "mean_absolute_difference_as_percent_of_the_mean_size": 11.7, "mean_absolute_difference_in_changes_between_members_as_percent_of_their_mean_size": 271.4}, "RPBE against r²SCAN+rVV10": {"on_each_member's_sign": {"agree": 2, "disagree": 0}, "on_each_pair's_order": {"agree": 0, "disagree": 0, "too_close_to_tell": 1}, "mean_difference": 0.025, "mean_absolute_difference_as_percent_of_the_mean_size": 5.5, "mean_absolute_difference_in_changes_between_members_as_percent_of_their_mean_size": 128.6}}}, {"quantity": "the segregation energy from a deep layer to the lowest site in the second outermost layer of the atoms that it replaces, with any cover left in place, in eV", "methods_and_checks": ["Plane-wave PAW DFT on slabs in the DFT code, with no zero-point terms. The structures were relaxed with r²SCAN+rVV10, and any other method is a single point on those. This sort of step missed our check against measurements. Against 6 measured segregation enthalpies on Si(001) and Ge(001), r²SCAN+rVV10 was off by 0.29 eV on average (53% of their mean size), and too low in 4. On the same structures the error was 0.30 eV (53%) in HSE06-D3(BJ), 0.26 eV (47%) in rev-vdW-DF2, 0.28 eV (51%) in RPBE. Of 9 differences over 0.3 eV between those cases, r²SCAN+rVV10 had the right sign in 8, and was off by 0.39 eV (72%) on average. The references are all one laboratory's, from growth that may not have reached equilibrium, and no compound was checked. RPBE has no dispersion term, so can put a state that dispersion binds, as it does a large adsorbed molecule, far too high. The methods' agreement is therefore also counted without it. "], "members": [{"member": "(001)-2×1, in a cell of four dimers", "r²SCAN+rVV10": 0.1, "HSE06-D3(BJ)": 0.1, "rev-vdW-DF2": 0.1, "RPBE": 0.11}, {"member": "(110)", "note": "Its own record lists a doubt.", "r²SCAN+rVV10": -0.05, "HSE06-D3(BJ)": 0.07, "rev-vdW-DF2": -0.16, "RPBE": -0.07}], "agreement": {"margin": 0.03, "all methods but RPBE": {"on_each_member's_sign": {"agree": 1, "disagree": 1}, "on_each_pair's_order": {"agree": 0, "disagree": 0, "too_close_to_tell": 1}}, "all methods": {"on_each_member's_sign": {"agree": 1, "disagree": 1}, "on_each_pair's_order": {"agree": 0, "disagree": 0, "too_close_to_tell": 1}}, "HSE06-D3(BJ) against r²SCAN+rVV10": {"on_each_member's_sign": {"agree": 1, "disagree": 1}, "on_each_pair's_order": {"agree": 0, "disagree": 0, "too_close_to_tell": 1}, "mean_difference": 0.06, "mean_absolute_difference_as_percent_of_the_mean_size": 80.0, "mean_absolute_difference_in_changes_between_members_as_percent_of_their_mean_size": 80.0}, "rev-vdW-DF2 against r²SCAN+rVV10": {"on_each_member's_sign": {"agree": 2, "disagree": 0}, "on_each_pair's_order": {"agree": 1, "disagree": 0}, "mean_difference": -0.055, "mean_absolute_difference_as_percent_of_the_mean_size": 73.3, "mean_absolute_difference_in_changes_between_members_as_percent_of_their_mean_size": 73.3}, "RPBE against r²SCAN+rVV10": {"on_each_member's_sign": {"agree": 2, "disagree": 0}, "on_each_pair's_order": {"agree": 1, "disagree": 0}, "mean_difference": -0.005, "mean_absolute_difference_as_percent_of_the_mean_size": 20.0, "mean_absolute_difference_in_changes_between_members_as_percent_of_their_mean_size": 20.0}}}, {"quantity": "the segregation energy from a deep layer to a bare top site, whose covering atom goes to the gas as half a molecule, in eV", "methods_and_checks": ["Plane-wave PAW DFT on slabs in the DFT code, with no zero-point terms. The structures were relaxed with r²SCAN+rVV10, and any other method is a single point on those. This sort of step missed our check against measurements. Against 6 measured segregation enthalpies on Si(001) and Ge(001), r²SCAN+rVV10 was off by 0.29 eV on average (53% of their mean size), and too low in 4. On the same structures the error was 0.30 eV (53%) in HSE06-D3(BJ), 0.26 eV (47%) in rev-vdW-DF2, 0.28 eV (51%) in RPBE. Of 9 differences over 0.3 eV between those cases, r²SCAN+rVV10 had the right sign in 8, and was off by 0.39 eV (72%) on average. The references are all one laboratory's, from growth that may not have reached equilibrium, and no compound was checked. RPBE has no dispersion term, so can put a state that dispersion binds, as it does a large adsorbed molecule, far too high. The methods' agreement is therefore also counted without it. "], "members": [{"member": "(001)-2×1, in a cell of four dimers", "r²SCAN+rVV10": 1.84, "HSE06-D3(BJ)": 1.6, "rev-vdW-DF2": 1.87, "RPBE": 1.69}, {"member": "(110)", "note": "Its own record lists a doubt.", "r²SCAN+rVV10": 1.07, "HSE06-D3(BJ)": 0.95, "rev-vdW-DF2": 0.65, "RPBE": 0.31}], "agreement": {"margin": 0.03, "all methods but RPBE": {"on_each_member's_sign": {"agree": 2, "disagree": 0}, "on_each_pair's_order": {"agree": 1, "disagree": 0}}, "all methods": {"on_each_member's_sign": {"agree": 2, "disagree": 0}, "on_each_pair's_order": {"agree": 1, "disagree": 0}}, "HSE06-D3(BJ) against r²SCAN+rVV10": {"on_each_member's_sign": {"agree": 2, "disagree": 0}, "on_each_pair's_order": {"agree": 1, "disagree": 0}, "mean_difference": -0.18, "mean_absolute_difference_as_percent_of_the_mean_size": 12.4, "mean_absolute_difference_in_changes_between_members_as_percent_of_their_mean_size": 15.6}, "rev-vdW-DF2 against r²SCAN+rVV10": {"on_each_member's_sign": {"agree": 2, "disagree": 0}, "on_each_pair's_order": {"agree": 1, "disagree": 0}, "mean_difference": -0.195, "mean_absolute_difference_as_percent_of_the_mean_size": 15.5, "mean_absolute_difference_in_changes_between_members_as_percent_of_their_mean_size": 58.4}, "RPBE against r²SCAN+rVV10": {"on_each_member's_sign": {"agree": 2, "disagree": 0}, "on_each_pair's_order": {"agree": 1, "disagree": 0}, "mean_difference": -0.455, "mean_absolute_difference_as_percent_of_the_mean_size": 31.3, "mean_absolute_difference_in_changes_between_members_as_percent_of_their_mean_size": 79.2}}}]}